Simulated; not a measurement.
{"formula": "RhInGa2", "space_group": "Cmcm", "property": "orbital make-up of the electronic states", "method": {"name": "r²SCAN, with Löwdin's projections of the states", "program": "our DFT code", "known_error": "In our tests on 61 crystals, our DFT code and VASP agreed within 0.05 eV on a centre and 1 point on a share nine times in ten, but another choice of orbitals often changes a share by 10 to 60% of itself, and typically moves a centre by 0.1 eV, or by 0.3 for an early metal's d and 0.7 for a metal's p."}, "notes": ["Our DFT code projects the states on free atoms' orbitals, made orthogonal by Löwdin's method, and our own script averages over energy, so counts and shares are approximate.", "A shell's centre is the mean energy of the middle 80% of its filled states, over all its element's atoms, and its marks are the means around their 10% and 90% points. Its count includes its share of the bonds, so a formally empty shell has one too.", "Energies are from the Fermi level, and states are counted down to −12 eV, or −17 for In 5s, In 5p, Ga 4s and Ga 4p. A shell may have gaps between its marks, so its centre is a mean and needn't be a level. Weight in a distant band can pull a mark far out, and the centre too.", "Densities of states are of both spins, and are converged to about 5%, except beside narrow peaks and in dips. Those at the Fermi level are averaged over about 0.1 eV, so beside a steep edge they take in its tail.", "The rest of the states lies in shells that aren't named, such as most elements' outer s, or in no orbital, as between the atoms. Most metals' empty p shells aren't projected on, so their neighbours' counts and shares take in part of that weight.", "These states are calculated without spin–orbit coupling, which would split In 5p."], "values": {"filled_shells": {"Rh 4d": {"electrons_per_atom": 8.4, "centre_eV": -2.92, "lower_mark_eV": -4.9, "upper_mark_eV": -1.3}, "In 5s": {"electrons_per_atom": 1.1, "centre_eV": -5.43, "lower_mark_eV": -9.2, "upper_mark_eV": -1.3}, "In 5p": {"electrons_per_atom": 1.7, "centre_eV": -4.29, "lower_mark_eV": -9.0, "upper_mark_eV": -1.1}, "Ga 4s": {"electrons_per_atom": 1.1, "centre_eV": -6.45, "lower_mark_eV": -9.8, "upper_mark_eV": -2.3}, "Ga 4p": {"electrons_per_atom": 2.0, "centre_eV": -3.85, "lower_mark_eV": -8.4, "upper_mark_eV": -0.7}}, "states_at_the_fermi_level_per_eV_per_atom": 0.29, "mean_states_per_eV_per_atom_in_ranges_from_the_fermi_level": {"−1.5 to 0 eV": 0.43, "−0.3 to 0 eV": 0.28, "0 to 0.3 eV": 0.29, "0 to 1.5 eV": 0.29}, "shares_at_the_fermi_level_percent": {"Ga 4p": 45, "Rh 4d": 27, "In 5p": 12, "In 5s": 6, "Ga 4s": 6, "the rest": 4}, "states_at_the_fermi_level_per_eV_per_atom_of_its_element": {"Rh 4d": 0.31, "In 5s": 0.072, "In 5p": 0.14, "Ga 4s": 0.034, "Ga 4p": 0.26}}, "structure": {"cell": {"a": 3.619, "b": 9.379, "c": 8.148}, "sites": [["Rh", "4c", 0, 0.227, 0.25], ["In", "4c", 0, 0.9452, 0.25], ["Ga", "8f", 0, 0.3544, 0.5422]], "relaxed_in": "r²SCAN", "starting_structure": "a calculated one from the Alexandria database"}, "ground_state": {"method": "r²SCAN", "program": "our DFT code", "energy_above_hull_meV_per_atom": 11, "magnetic_order": "none"}, "notes_on_the_results": {"notes": ["Within 1.5 eV of the Fermi level the density of states, per eV and atom and averaged over about 0.1 eV, is highest (0.71) at −1.30 eV. Within 1.5 eV of the Fermi level it is lowest (0.25) at +1.00 eV."]}, "run_times": {"this_property": ["Our DFT code, r²SCAN single point with density of states (8 atoms, 605 k-points, 2,888-point k-mesh for the density of states): 29 s on 16 vCPUs (AMD EPYC)."]}}